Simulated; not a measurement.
{"formula": "Rb2CeCoO4", "space_group": "I-4", "property": "magnetic ground state among collinear orders", "method": {"name": "r²SCAN+U (U = 1 eV on Ce and 2.3 eV on Co)", "program": "dft", "known_error": "On oxides and halides with a U in our tests, it told rightly whether a magnet has a net moment or is an antiferromagnet in 158 of 184, missed measured ordered moments by 0.3 μB on average, and gave an order to 10 of 11 that really have none."}, "notes": ["The moments are spins alone, and a site's is that within a sphere whose radius is about 0.4 of its atom's shortest bond.", "In our tests on oxides, the gap in r²SCAN with a U missed measured ones by 0.5 eV on average, and was about as often too wide as too narrow."], "caution": "Some of these results are doubtful; see the notes after them.", "values": {"magnetic_order": "antiferromagnetic", "kind_of_order_is_decided_in_this_method": true, "net_moment_μB_per_formula_unit": 0.0, "site_moments_μB": {"Co": [2.48, -2.48], "O": [0.04, -0.04]}, "list_of_orders": [{"order": "the ground state's order (spins opposed in all of the Co–Co pairs at 5.91 Å and none at 6.21 Å)", "energy_meV_per_magnetic_atom": -1.6}, {"order": "spins opposed in half of the Co–Co pairs at 5.91 Å and all at 6.21 Å", "energy_meV_per_magnetic_atom": -1.4}, {"order": "spins opposed in half of the Co–Co pairs at 5.91 Å and half at 6.21 Å", "energy_meV_per_magnetic_atom": -1.0}, {"order": "parallel spins", "energy_meV_per_magnetic_atom": 0}]}, "structure": {"cell": {"a": 6.207, "c": 7.906}, "sites": [["Rb", "2a", 0, 0, 0], ["Rb", "2c", 0, 0.5, 0.25], ["Ce", "2b", 0, 0, 0.5], ["Co", "2d", 0, 0.5, 0.75], ["O", "8g", 0.1446, 0.256, 0.6359]], "relaxed_in": "r²SCAN+U (U = 1 eV on Ce and 2.3 eV on Co)", "starting_structure": "a calculated one from the Alexandria database"}, "ground_state": {"method": "r²SCAN+U", "program": "dft", "energy_above_hull_meV_per_atom": 99}, "notes_on_the_results": {"notes": ["By their coarse meshes of k-points, the list's energies can be several meV off.", "Spins are opposed in all of the Co–Co pairs at 5.91 Å and in none at 6.21 Å. The spins form alternating (001) layers, 4.0 Å apart.", "This is the lowest state found from five collinear starts. The list's distances and energies, per Co, are from rougher runs with fewer k-points, on the structure relaxed from parallel spins. With the full k-points, and relaxed only where that promised a gain, this state lies 1.6 meV per Co below parallel spins. Relaxing this order promised next to no gain, so its structure is the one to which the parallel start relaxed. The list leaves out the state without moments, which lies at +3143.", "The electrons with a U may settle in several states, and this is the lowest that a search found in this cell."]}}